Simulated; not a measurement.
{"formula": "C8H14N2O9Sr", "space_group": "C2/c", "property": "effective masses", "method": {"name": "r²SCAN+rVV10 without spin–orbit coupling or phonons, as the bare bands' conductivity masses, averaged over each edge's carriers at 300 K", "program": "The DFT code and BoltzTraP2 26.3.1"}, "notes": ["A carrier's mass is the harmonic mean over directions.", "The distance to the next band is the least at one k-point, among the states within 0.1 eV of the edge.", "Values are capped at 50 mₑ. A heavier mass is only rough, and the interpolation's noise can make it far too light.", "Coordinates of k are in the reciprocal axes of the conventional cell.", "The remaining notes are on the crystal's structure and ground state.", "The gap in r²SCAN+rVV10 is typically 20 to 30% too narrow, by our tests."], "caution": "Some of these results are doubtful; see the notes after them.", "values": {"electron_mass_mₑ": 12, "electron_masses_by_direction_mₑ": {"along c": 5.0, "along b": 18, "normal to the bc plane": "over 50"}, "electron_density_of_states_mass_mₑ": 14, "effective_density_of_conduction_states_at_300_K_per_cm3": 1.3e+21, "conduction_bottom_at": "zone-boundary point k = (0.5, 0.5, 0)", "distance_to_the_next_conduction_band_eV": 0.0, "hole_mass_mₑ": 3.6, "hole_masses_by_direction_mₑ": {"at 31° from [101]": 2.5, "along b": 3.5, "at 22° from [10−1]": 6.7}, "hole_density_of_states_mass_mₑ": 3.3, "effective_density_of_valence_states_at_300_K_per_cm3": 1.5e+20, "valence_top_at": "zone-boundary point k = (1, 0, 0)", "distance_to_the_next_valence_band_eV": 0.03}, "structure": {"cell": {"a": 23.526, "b": 6.633, "c": 7.964, "beta": 100.95}, "sites": [["Sr", "4e", 0, 0.125, 0.25], ["C", "8f", 0.0912, 0.1765, 0.9411], ["C", "8f", 0.1375, 0.2603, 0.0839], ["C", "8f", 0.2142, 0.4284, 0.9738], ["C", "8f", 0.2267, 0.0767, 0.0717], ["O", "4e", 0, 0.5046, 0.25], ["O", "8f", 0.0406, 0.1687, 0.975], ["O", "8f", 0.0804, 0.2732, 0.4815], ["O", "8f", 0.1037, 0.1191, 0.8033], ["O", "8f", 0.1864, 0.4127, 0.446], ["N", "8f", 0.195, 0.2649, 0.0438], ["H", "8f", 0.011, 0.4066, 0.8474], ["H", "8f", 0.0873, 0.2227, 0.5986], ["H", "8f", 0.1175, 0.329, 0.4655], ["H", "8f", 0.1244, 0.4109, 0.1158], ["H", "8f", 0.1385, 0.1655, 0.1966], ["H", "8f", 0.2014, 0.0453, 0.5005], ["H", "8f", 0.2323, 0.0363, 0.2073]], "relaxed_in": "r²SCAN+rVV10", "starting_structure": "a measured one from the Crystallography Open Database"}, "ground_state": {"method": "r²SCAN+rVV10", "program": "dft", "energy_above_hull_meV_per_atom": 127, "magnetic_order": "none"}, "notes_on_the_results": {"notes": ["The conduction band comes within 0.02 eV of its bottom at the zone-boundary point k = (1, 0, 0) too.", "Electrons, whose edge lies at the zone-boundary point k = (0.5, 0.5, 0): 5.03 mₑ along c, 18.5 along b and 130 normal to the bc plane, with a harmonic mean of 11.5. Their band comes within 0.02 eV of that edge at the zone-boundary point k = (1, 0, 0), where the gap counts as direct. Their density-of-states mass, with all bands and valleys, is 13.7 mₑ. At the edge's own wavevector, the next band lies 0.01 eV higher. Among the states within 0.1 eV of the edge, that vertical distance falls to zero.", "The remaining notes are on the crystal's structure and ground state.", "Its volume ends 5% smaller than in the measured structure from which it began."], "on_the_method": {"known_error": "We have no test on bands as narrow as its electrons' and holes', whose masses depend strongly on the functional, and whose real carriers often hop as small polarons."}}, "run_times": {"this_property": ["r²SCAN+rVV10 single point with band energies, 6 runs (68 atoms, 15 k-points): from 7 s (bands at 1 k-point) to 74 s (bands at 320 k-points) on 16 vCPUs (AMD EPYC), summing to 3.9 min.", "BoltzTraP2, band interpolation and Boltzmann transport (68 atoms, 10 bands, 356 irreducible k-points): 5 s on 4 vCPUs (AMD EPYC).", "Together these used 62 vCPU-minutes."]}}